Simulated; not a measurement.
{"formula": "SrCaZnSbP", "space_group": "Cmc2_1", "property": "band gap", "method": {"name": "HSE06, without phonons or spin–orbit coupling, but for the values that name the coupling", "program": "dft"}, "notes": ["HSE06's band edges were sought on its k-mesh, at points where the ground state's bands lie at or near their edges, and where its own levels pointed to a narrower gap. So a place that symmetry doesn't fix is usually taken from those bands, and is only rough.", "The change that spin–orbit coupling makes to the gap is from HSE06 made self-consistent with it.", "Coordinates of k are in the reciprocal axes of the conventional cell."], "values": {"band_gap_eV": 0.65, "gap_type": "indirect", "valence_top_at": "Γ", "conduction_bottom_at": "near k = (0.44, 0, 0)", "least_direct_gap_eV": 1.38, "least_direct_gap_at": "near k = (0, 0.17, 0)", "band_gap_with_spin_orbit_eV": 0.61, "least_direct_gap_with_spin_orbit_eV": 1.34}, "structure": {"cell": {"a": 4.272, "b": 17.81, "c": 7.123}, "sites": [["Sr", "4a", 0, 0.0093, 0], ["Ca", "4a", 0, 0.1915, 0.2372], ["Zn", "4a", 0, 0.3642, 0.0627], ["Sb", "4a", 0, 0.1708, 0.7522], ["P", "4a", 0, 0.4225, 0.7712]], "relaxed_in": "r²SCAN+rVV10", "starting_structure": "a calculated one from the Open Quantum Materials Database"}, "ground_state": {"method": "r²SCAN+rVV10", "program": "dft", "energy_above_hull_meV_per_atom": 55, "band_gap_eV": 0.34, "band_gap_with_spin_orbit_eV": 0.31, "magnetic_order": "none"}, "notes_on_the_results": {"on_the_method": {"known_error": "In our tests on 27 semiconductors to which it gave under 1 eV, HSE06 missed the measured gap by 0.2 eV on average."}}, "run_times": {"this_property": ["HSE06 single point with band energies, 2 runs (10 atoms, bands at 2 k-points): 29 s (36 k-points) and 49 s (80 k-points) on 16 vCPUs (AMD EPYC).", "HSE06+SOC single point with band energies (10 atoms, 36 k-points, bands at 2 k-points): 4.9 min on 16 vCPUs (AMD EPYC).", "Together these used 1.7 vCPU-hours."]}}